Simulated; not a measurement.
{"formula": "Y8BTe3Se3", "space_group": "R-3m", "property": "plasma frequency and Fermi velocity", "method": {"name": "r²SCAN+rVV10", "program": "The DFT code and BoltzTraP2 26.3.1", "known_error": "In our tests on 28 metals, its plasma frequencies missed the measured ones by 13% in the median and were mostly too high, most of all in the magnets Fe and FeSn, at 1.7 and 2.6 times the measured."}, "notes": ["BoltzTraP2 interpolated the bands from 3009 irreducible k-points. The sums over the Fermi surface are at 300 K, without spin–orbit coupling. The plasma frequency is Drude's, unscreened. All electrons are taken to have one mean free path λ, which isn't calculated. Correlations that make electrons heavier are left out."], "structure": {"cell": {"a": 8.212, "c": 21.075}, "sites": [["Y", "6c", 0, 0, 0.261], ["Y", "18h", 0.1513, 0.8487, 0.0683], ["B", "3a", 0, 0, 0], ["Te", "9d", 0.5, 0, 0.5], ["Se", "9e", 0.5, 0, 0]], "relaxed_in": "r²SCAN+rVV10", "starting_structure": "a calculated one from the Alexandria database"}, "values": {"plasma_frequency_eV": 2.28, "rms_fermi_velocity_1e5_m_per_s": 3.11, "resistivity_times_mean_free_path_1e-16_ohm_m2": 32.8, "lowest_plasma_frequency_eV": 1.74, "highest_plasma_frequency_eV": 2.5, "resistivity_times_mean_free_path_along_best_axis_1e-16_ohm_m2": 27.9, "resistivity_times_mean_free_path_along_worst_axis_1e-16_ohm_m2": 50.8}, "ground_state": {"method": "r²SCAN+rVV10", "program": "dft", "energy_above_hull_meV_per_atom": 79, "magnetic_order": "none"}, "notes_on_the_results": {"notes": ["The plasma frequency is 2.50 eV in the ab plane and 1.74 along c, with a root mean square of 2.28. On their own k-mesh, these sums have 0.56 states per eV and atom at the Fermi level.", "The resistivity times λ is 27.9 × 10⁻¹⁶ Ω m² in the ab plane and 50.8 along c, with a harmonic mean of 32.8."]}, "run_times": {"this_property": ["r²SCAN+rVV10 single point with band energies, 12 runs (15 atoms, 5×5×5 k-mesh): from 11 s (bands at 65 k-points) to 77 s (bands at 1,505 k-points) on 16 vCPUs, summing to 7.7 min.", "BoltzTraP2, band interpolation and Boltzmann transport, 6 runs (15 atoms, 6 bands): from 3 s (32 irreducible k-points) to 82 s (3,009 irreducible k-points) on 4 vCPUs (AMD EPYC), summing to 1.7 min.", "Together these used 2.2 vCPU-hours."]}}